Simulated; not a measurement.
{"material": "Ag₉In₄ with Fe on 7 of 36 Ag sites and Zn on 8 of 16 In sites", "family": "alloyed compounds of solder joints and wire bonds", "design": {"compound": "Ag9In4", "pad_additive": "Fe", "pad_percent": 20, "solder_additive": "Zn", "solder_percent": 50}, "method": "r²SCAN with PAW at 550 eV and 0.25 eV of Methfessel–Paxton smearing, on a k-mesh that stands for a block about 54 Å wide (80 Å for cells of up to eight atoms). The cell and atoms are relaxed within their starting symmetry, from a measured structure or a listed one that a learned potential may have relaxed. Additives sit where the learned potential PET-MAD, by relaxing candidates, finds them lowest. The elements and rivals were relaxed beforehand in the same way. Where a crystal has no moments and its bands overlap by under 0.4 eV, its gap is given too, in r²SCAN and HSE06, without spin–orbit coupling.", "check_against_measurements": {"summary": "For plain compounds the change of volume passed its check against diffraction, where differences between two missed by 1.6 percentage points (root mean square, 106 crystals), or 2.1 for those of Fe and Co (19). So did an additive's effect on it in alloys without Fe or Co, missing by 0.8 in 10 series. The heat was compared with calorimetry on 52 crystals, and on 11 additions, whose effects it missed by 3.7 kJ for each mole of atoms, against a bar of 2.5, and the energy above rivals is unchecked.", "properties": {"change of volume": {"bar": "missed, with an error in an additive's effect of 1.01 percentage points in alloys with Fe or Co, the only ones that missed, against a bar of 1 and 1.7 for predicting no change", "least_change_taken_as_resolved": "2.2 percentage points"}, "heat of reaction": {"bar": "missed, with an error in a change of 11 kJ for each mole of atoms, against a bar of 8 and 27 for predicting no change", "least_change_taken_as_resolved": "11.1 kJ/mol of atoms"}}}, "no_result": "The crystal did not come to rest.", "run_times": ["search of arrangements with the learned potential PET-MAD (52 atoms): 786 s on 16 vCPUs (Intel Xeon).", "r²SCAN relaxation of the cell (52 atoms): 5,397 s on 16 vCPUs (Intel Xeon).", "r²SCAN relaxation of the cell, 2 runs (52 atoms): 14,436 to 15,959 s each on 60 vCPUs (AMD EPYC)."]}